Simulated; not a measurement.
{"formula": "Tl3ScNp2S6", "space_group": "C2/m", "property": "a calculation that gave no result", "of": {"calculation": "relaxation and ground state"}, "method": {"name": "r²SCAN+rVV10", "program": "dft"}, "structure": {"left_out_as_possibly_compressed": true, "relaxed_in": null, "starting_structure": "a calculated one from the Alexandria database"}, "notes_on_the_results": {"notes": ["The electrons settled in another state when the bands were calculated."]}, "run_times": {"relaxation_and_ground_state": ["The learned potential PET-OMat, first guess at the structure, which DFT may not use (12 atoms): 9 s on 4 vCPUs (Intel Xeon).", "r²SCAN+rVV10 single point, 3 runs (12 atoms, spin-polarised): from 84 s to 1.9 min (both of those: 45 k-points, light settings) on 4 vCPUs, summing to 4.8 min.", "r²SCAN+rVV10 single point, 14 runs (spin-polarised): from 24 s (12 atoms, 60 k-points, light settings) to 4.5 min (24 atoms, 24 k-points, light settings) on 16 vCPUs (Intel Xeon), summing to 17 min.", "r²SCAN+rVV10 relaxation, 3 runs (12 atoms, spin-polarised): from 95 s (160 k-points, 2 steps) to 8.2 min (160 k-points, 10 steps) on 16 vCPUs (Intel Xeon), summing to 11 min.", "r²SCAN+rVV10 relaxation, 2 runs (24 atoms, spin-polarised): 14 min (18 k-points, 6 steps) and 18 min (90 k-points, 4 steps) on 32 vCPUs (Intel Xeon).", "r²SCAN+rVV10 single point, with its SCF unconverged (24 atoms, 24 k-points, spin-polarised, light settings): 2.4 min on 16 vCPUs (Intel Xeon).", "r²SCAN+rVV10 relaxation, with its SCF unconverged, 2 runs (24 atoms, spin-polarised): 4.3 min (18 k-points) and 13 min (90 k-points, 2 steps) on 16 vCPUs (Intel Xeon).", "r²SCAN+rVV10 single point with band energies, 4 runs (24 atoms, 90 k-points, bands at 101 k-points, spin-polarised): 4.8 to 5.2 min each on 16 vCPUs (Intel Xeon), summing to 20 min.", "r²SCAN+rVV10 single point with band energies (24 atoms, 90 k-points, bands at 101 k-points, spin-polarised): 4.1 min on 32 vCPUs (Intel Xeon).", "Together these used 37 vCPU-hours."]}}